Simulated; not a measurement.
{"formula": "Sr2BN2F", "space_group": "Pnma", "property": "band gap", "method": {"name": "HSE06, without phonons or spin–orbit coupling, but for the values that name the coupling", "program": "dft", "known_error": "In our tests on 150 semiconductors to which it gave 1 to 4 eV, HSE06 missed the measured gap by 0.3 eV on average, and was up to about 1 eV too narrow in ionic ones."}, "values": {"band_gap_eV": 3.74, "gap_type": "direct", "valence_top_at": "Γ", "conduction_bottom_at": "Γ", "least_direct_gap_eV": 3.74, "band_gap_with_spin_orbit_eV": 3.74}, "structure": {"cell": {"a": 9.866, "b": 3.907, "c": 10.196}, "sites": [["Sr", "4c", 0.0262, 0.25, 0.1617], ["Sr", "4c", 0.1767, 0.25, 0.52], ["B", "4c", 0.2288, 0.25, 0.8276], ["N", "4c", 0.1471, 0.25, 0.9337], ["N", "4c", 0.3172, 0.25, 0.7293], ["F", "4c", 0.4537, 0.25, 0.1005]], "relaxed_in": "r²SCAN", "starting_structure": "a measured one from the Crystallography Open Database"}, "ground_state": {"method": "r²SCAN", "program": "dft", "energy_above_hull_meV_per_atom": 0, "band_gap_eV": 3.05, "magnetic_order": "none"}, "notes_on_the_results": {"notes": ["Spin–orbit coupling doesn't change the gap in r²SCAN on this structure, and so is taken not to change HSE06's."]}, "run_times": {"this_property": ["HSE06 single point (24 atoms, 12 k-points): 56 s on 16 vCPUs (AMD EPYC).", "r²SCAN+SOC single point with band energies (24 atoms, 24 k-points, with a search for the band edges): 6.7 min on 16 vCPUs (AMD EPYC).", "Together these used 2.0 vCPU-hours.", "Of these, the runs added for a study of the band edges with spin–orbit coupling used 1.8 vCPU-hours."]}}